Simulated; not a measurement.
{"formula": "Mo2Fe21B6", "space_group": "Fm-3m", "property": "relaxed structure and formation energy", "method": {"name": "r²SCAN", "program": "dft", "known_error": "On magnetic metals in our tests, it missed measured formation enthalpies by 0.08 eV per atom and volumes by 2% on average. Its competing phases and elements may have used any of our builds. Put on one zero, their energies agreed within 0.13 meV per atom in nine of ten, but about one magnetic run in fifty ended in another state."}, "notes": ["A learned potential took the relaxation's first steps, and DFT finished it. No distortion of lower symmetry was looked for, except any that an order of spins or orbitals brings, so the crystal may be unstable against one.", "The hull is built from a list of measured and predicted phases of these elements, in the same method. Most of those were relaxed by a learned potential and then loosely by DFT, which in a few left the potential's cell as it was.", "In our tests the cohesive energies of 22 transition metals missed by 0.4 eV per atom on average, and a compound carries its elements' errors in proportion.", "The states at the Fermi level are averaged over about 0.1 eV.", "A label such as Fe1 counts that element's sites, in the structure's order.", "The formation energy is relative to bcc Mo, ferromagnetic bcc Fe and α-rhombohedral B.", "Our list of phases has no other structure of this formula, so none was compared.", "r²SCAN puts the magnetic metals Cr, Fe and Co too low in energy beside many of their compounds, so one that has been made can seem unstable, most of all where that element is among its competing phases. In our tests, the formation energies of CoSb, Co₂P, Zr₂Co, HfCo₂, FeGe, FeSi and Cr₃Si lay about 0.1 to 0.2 eV per atom above measured ones, but those of Pt's alloys with Cr or Fe (CrPt₃, FePt, FePt₃ and Fe₃Pt) lay about as far below.", "r²SCAN can give a metal moments that are too large, or that the real one lacks, and can choose the wrong order."], "values": {"formation_energy_eV_per_atom": -0.115, "energy_above_hull_meV_per_atom": 64, "cohesive_energy_eV_per_atom": 5.16, "band_gap_eV": 0.0, "states_at_fermi_level_per_eV_per_atom": 0.43, "unenhanced_sommerfeld_coefficient_mJ_per_K2_per_mol_of_atoms": 1.01, "density_g_per_cm3": 7.84, "volume_Å3_per_atom": 10.45, "magnetic_order": "ferrimagnetic", "kind_of_order_is_decided_in_this_method": true, "net_moment_μB_per_formula_unit": 46.42, "dimensions_of_bonding": 3, "is_polar": false, "nearest_neighbours_Å": {"Fe–B": 2.11, "Fe–Fe": 2.35, "Mo–Fe": 2.44}, "neighbours": {"Mo": "16 Fe (4 at 2.44 and 12 at 2.91 Å)", "Fe1": "12 Fe at 2.59 Å", "Fe2": "3 B at 2.11 Å, 1 Mo at 2.44 Å and 9 Fe (3 at 2.51 and 6 at 2.63 Å)", "Fe3": "2 B at 2.14 Å, 10 Fe (1 at 2.35, 5 at 2.59 and 4 at 2.63 Å) and 2 Mo at 2.91 Å", "B": "8 Fe (4 at 2.11 and 4 at 2.14 Å) [BFe₈ square antiprism]"}, "lowest_mixture_of_other_formulas": [{"formula": "Fe2B", "space_group": "I4/mcm", "share_of_atoms": 0.414, "formation_energy_eV_per_atom": -0.243, "structure_is_from": "the Materials Project"}, {"formula": "Fe", "share_of_atoms": 0.414}, {"formula": "Mo2FeB2", "space_group": "P4/mbm", "share_of_atoms": 0.172, "formation_energy_eV_per_atom": -0.451, "structure_is_from": "the Materials Project"}], "energy_above_that_mixture_meV_per_atom": 64}, "structure": {"cell": {"a": 10.661}, "sites": [["Mo", "8c", 0.25, 0.25, 0.25], ["Fe", "4a", 0, 0, 0], ["Fe", "32f", 0.3823, 0.3823, 0.3823], ["Fe", "48h", 0, 0.1719, 0.1719], ["B", "24e", 0.276, 0, 0]], "relaxed_in": "r²SCAN", "before_relaxation": {"source": "a calculated one from the Alexandria database", "space_group": "Fm-3m", "cell": {"a": 10.6}, "sites": [["Mo", "8c", 0.25, 0.25, 0.25], ["Fe", "4a", 0, 0, 0], ["Fe", "32f", 0.3821, 0.3821, 0.3821], ["Fe", "48h", 0, 0.1709, 0.1709], ["B", "24e", 0.275, 0, 0]]}}, "run_times": {"relaxation_and_ground_state": ["The learned potential PET-OMat, first guess at the structure, which DFT may not use (29 atoms): 9 s on 4 vCPUs (AMD EPYC).", "r²SCAN single point (29 atoms, 3×3×3 k-mesh, spin-polarised): 54 s on 4 vCPUs (Intel Xeon).", "r²SCAN single point, 2 runs (29 atoms, spin-polarised, light settings): 25 s (5×5×5 k-mesh) and 62 s (6×6×6 k-mesh) on 16 vCPUs (Intel Xeon).", "r²SCAN relaxation, 3 runs (29 atoms, 5×5×5 k-mesh, spin-polarised): from 16 s (5 steps) to 51 s (8 steps) on 16 vCPUs (Intel Xeon), summing to 90 s.", "r²SCAN single point (29 atoms, 6×6×6 k-mesh, light settings): 21 s on 4 vCPUs (Intel Xeon).", "r²SCAN single point, 16 runs (spin-polarised): from 6 s (29 atoms, 5×5×5 k-mesh, light settings) to 3.0 min (29 atoms, 6×6×6 k-mesh, light settings) on 16 vCPUs, summing to 13 min.", "r²SCAN single point with band energies (29 atoms, 7×7×7 k-mesh, bands at 47 k-points, spin-polarised): 57 s on 16 vCPUs (Intel Xeon).", "Together these used 4.7 vCPU-hours."]}}